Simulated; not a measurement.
{"formula": "ScMoB3", "space_group": "Cmcm", "property": "relaxed structure and formation energy", "method": {"name": "r²SCAN", "program": "dft", "known_error": "On alloys and other crystals with few anions or none in our tests, it missed measured formation enthalpies by 0.05 eV per atom and volumes by 1.5% on average. Its competing phases and elements may have used one too. Put on one zero, their energies agreed within 0.13 meV per atom in nine of ten, but about one magnetic run in fifty ended in another state."}, "notes": ["A learned potential took the relaxation's first steps, and DFT finished it. No distortion of lower symmetry was looked for, except any that an order of spins or orbitals brings, so the crystal may be unstable against one.", "The hull is built from a list of measured and predicted phases of these elements, in the same method. Most of those were relaxed by a learned potential and then loosely by DFT, which in a few left the potential's cell as it was.", "In our tests the cohesive energies of 22 transition metals missed by 0.4 eV per atom on average, and a compound carries its elements' errors in proportion.", "The states at the Fermi level are averaged over about 0.1 eV.", "A label such as B1 counts that element's sites, in the structure's order.", "The formation energy is relative to hcp Sc (ferromagnetic in r²SCAN, unlike the real metal; the moments lower that metal by about 40 meV per Sc atom), bcc Mo and α-rhombohedral B.", "Our list of phases has no other structure of this formula, so none was compared."], "values": {"formation_energy_eV_per_atom": -0.757, "energy_above_hull_meV_per_atom": 40, "cohesive_energy_eV_per_atom": 6.4, "band_gap_eV": 0.0, "states_at_fermi_level_per_eV_per_atom": 0.18, "unenhanced_sommerfeld_coefficient_mJ_per_K2_per_mol_of_atoms": 0.42, "density_g_per_cm3": 5.79, "volume_Å3_per_atom": 9.94, "magnetic_order": "none", "dimensions_of_bonding": 3, "is_polar": false, "nearest_neighbours_Å": {"B–B": 1.8, "Mo–B": 2.37, "Sc–B": 2.45}, "neighbours": {"Sc": "12 B (8 at 2.45, 2 at 2.46 and 2 at 2.49 Å), 2 Mo at 3.03 Å and 6 Sc (2 at 3.11, 2 at 3.15 and 2 at 3.32 Å)", "Mo": "7 B (2 at 2.37, 4 at 2.39 and 1 at 2.44 Å), 8 Mo (4 at 2.84, 2 at 3.11 and 2 at 3.32 Å) and 2 Sc at 3.03 Å", "B1": "3 B at 1.82 Å, 2 Mo at 2.37 Å and 4 Sc at 2.45 Å", "B2": "3 B (2 at 1.80 and 1 at 1.82 Å) and 6 Sc (4 at 2.45 and 2 at 2.46 Å)", "B3": "2 B at 1.82 Å (117° apart), 5 Mo (4 at 2.39 and 1 at 2.44 Å) and 2 Sc at 2.49 Å"}, "lowest_mixture_of_other_formulas": [{"formula": "Sc2MoB6", "space_group": "R-3m", "share_of_atoms": 0.9, "formation_energy_eV_per_atom": -0.885, "structure_is_from": "our own calculations"}, {"formula": "Mo", "share_of_atoms": 0.1}], "energy_above_that_mixture_meV_per_atom": 40}, "structure": {"cell": {"a": 3.324, "b": 19.254, "c": 3.108}, "sites": [["Sc", "4c", 0, 0.0712, 0.25], ["Mo", "4c", 0, 0.794, 0.25], ["B", "4c", 0, 0.382, 0.25], ["B", "4c", 0, 0.4766, 0.25], ["B", "4c", 0, 0.6674, 0.25]], "relaxed_in": "r²SCAN", "before_relaxation": {"source": "a calculated one from the Open Quantum Materials Database", "space_group": "Cmcm", "cell": {"a": 3.327, "b": 19.28, "c": 3.109}, "sites": [["Sc", "4c", 0, 0.071, 0.25], ["Mo", "4c", 0, 0.7943, 0.25], ["B", "4c", 0, 0.3822, 0.25], ["B", "4c", 0, 0.4766, 0.25], ["B", "4c", 0, 0.6672, 0.25]]}}, "notes_on_the_results": {"notes": ["The relaxed crystal is itself among the listed phases, one from OQMD.", "No lower state came from starting with parallel spins.", "Its electrons could fill whole bands, but these overlap the next by at least 0.81 eV."]}, "run_times": {"relaxation_and_ground_state": ["The learned potential PET-MAD, first guess at the structure, which DFT may not use (10 atoms): 10 s on 4 vCPUs (Intel Xeon).", "r²SCAN single point, 5 runs (10 atoms): from 8 s (336 k-points, light settings) to 17 s (900 k-points) on 4 vCPUs (AMD EPYC), summing to 63 s.", "r²SCAN relaxation, 2 runs (10 atoms): 12 s (384 k-points, 6 steps) and 12 s (900 k-points, 5 steps) on 16 vCPUs (AMD EPYC).", "r²SCAN single point with band energies (10 atoms, 440 k-points, bands at 387 k-points): 10 s on 16 vCPUs (AMD EPYC).", "Together these used 14 vCPU-minutes."]}}